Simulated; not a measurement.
{"formula": "Ca3Sn2O7", "space_group": "Cmc2_1", "property": "effective masses", "method": {"name": "r²SCAN without spin–orbit coupling or phonons, as the bare bands' conductivity masses, averaged over each edge's carriers at 300 K", "program": "The DFT code and BoltzTraP2 26.3.1", "known_error": "We have no test on bands as narrow as its holes', whose masses depend strongly on the functional, and whose real carriers often hop as small polarons, while in our tests the electrons' masses of 12 semiconductors were 8% off HSE06's."}, "notes": ["A carrier's mass is the harmonic mean over directions.", "The distance to the next band is the least at one k-point, among the states within 0.1 eV of the edge.", "Coordinates of k are in the reciprocal axes of the conventional cell.", "The remaining notes are on the crystal's structure and ground state.", "The gap in r²SCAN is typically 20 to 30% too narrow, by our tests."], "caution": "The crystal's structure or ground state is in some doubt; see the notes after the results.", "structure": {"cell": {"a": 19.661, "b": 5.561, "c": 5.72}, "sites": [["Ca", "4a", 0, 0.2362, 0], ["Ca", "8b", 0.1916, 0.2416, 0.1119], ["Sn", "8b", 0.1003, 0.2512, 0.555], ["O", "4a", 0, 0.3542, 0.5934], ["O", "8b", 0.0783, 0.0521, 0.255], ["O", "8b", 0.1212, 0.4483, 0.8524], ["O", "8b", 0.2003, 0.16, 0.5185]], "relaxed_in": "r²SCAN", "starting_structure": "a calculated one from the Materials Project"}, "values": {"electron_mass_mₑ": 0.46, "electron_masses_by_direction_mₑ": {"along c": 0.4, "along b": 0.43, "along a": 0.58}, "electron_density_of_states_mass_mₑ": 0.45, "effective_density_of_conduction_states_at_300_K_per_cm3": 7.6e+18, "conduction_bottom_at": "Γ", "distance_to_the_next_conduction_band_eV": 1.41, "hole_mass_mₑ": 9.7, "hole_masses_by_direction_mₑ": {"along c": 7.2, "along b": 9.5, "along a": 16}, "hole_density_of_states_mass_mₑ": 17, "effective_density_of_valence_states_at_300_K_per_cm3": 1.7e+21, "valence_top_at": "near k = (0.07, 0.41, 0.43)", "distance_to_the_next_valence_band_eV": 0.0}, "ground_state": {"method": "r²SCAN", "program": "dft", "energy_above_hull_meV_per_atom": 25, "magnetic_order": "none"}, "notes_on_the_results": {"notes": ["The remaining notes are on the crystal's structure and ground state.", "Learned potentials relaxed some other structures of this formula and put them higher, and DFT didn't calculate them, so one may still be lower."]}, "run_times": {"this_property": ["r²SCAN single point with band energies, 5 runs (24 atoms, 36 k-points): from 15 s (bands at 45 k-points) to 61 s (bands at 320 k-points) on 16 vCPUs (AMD EPYC), summing to 3.0 min.", "r²SCAN single point with band energies (24 atoms, 36 k-points, bands at 1 k-point): 10 s on 4 vCPUs (AMD EPYC).", "BoltzTraP2, band interpolation and Boltzmann transport (24 atoms, 13 bands, 329 irreducible k-points): 6 s on 4 vCPUs (AMD EPYC).", "Together these used 49 vCPU-minutes."]}}